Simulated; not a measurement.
{"formula": "Zr3MnGa3", "space_group": "C2/m", "property": "Bader charges", "method": {"name": "r²SCAN, with Bader's analysis of the density", "program": "our DFT code", "known_error": "In our tests on over 100 crystals, our DFT code's and VASP's mean charges of an element differed by 0.01 e in the median, and by about 0.3 e at most, in perchlorates, where our DFT code's match a calculation with all the electrons."}, "notes": ["Sites are numbered by element in the order of the structure's list, and are given only where an element's atoms differ by 0.05 e or more.", "A Bader charge is not an oxidation state: in a salt it's usually smaller, and in an alloy it also counts how the atoms share the space.", "Our own script averages the atoms' charges, and gives any maximum of the density on a bond between two like atoms of a non-metal or metalloid to those atoms.", "Electrons between the atoms, as in an electride, count as an atom's unless the density has a maximum there.", "The remaining notes are on the crystal's structure and ground state.", "r²SCAN can give a metal moments that are too large, or that the real one lacks, and can choose the wrong order."], "values": {"mean_charges_e": {"Zr": 1.36, "Mn": -0.12, "Ga": -1.32}, "charges_of_unlike_sites_e": {"Ga1": -1.13, "Ga2": -1.35, "Ga3": -1.46}, "mean_basin_volumes_Å3": {"Zr": 16.5, "Mn": 15.8, "Ga": 21.5}}, "structure": {"cell": {"a": 10.358, "b": 4.007, "c": 13.292, "beta": 109.65}, "sites": [["Zr", "4i", 0.0145, 0, 0.3733], ["Zr", "4i", 0.1072, 0, 0.923], ["Zr", "4i", 0.2409, 0, 0.2279], ["Mn", "4i", 0.2639, 0, 0.5986], ["Ga", "4i", 0.3751, 0, 0.4534], ["Ga", "4i", 0.3833, 0, 0.9254], ["Ga", "4i", 0.474, 0, 0.7708]], "relaxed_in": "r²SCAN", "starting_structure": "a calculated one from the Alexandria database"}, "ground_state": {"method": "r²SCAN", "program": "our DFT code", "energy_above_hull_meV_per_atom": 25, "magnetic_order": "antiferromagnetic"}, "run_times": {"this_property": ["Our DFT code, r²SCAN single point with Bader charges (14 atoms, 400 k-points, spin-polarised): 3.3 min on 16 vCPUs (Intel Xeon)."]}}